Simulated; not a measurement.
{"formula": "FeSi", "space_group": "P2_13", "property": "the elastic constants, and the bulk, shear and Young's moduli, in a hybrid", "method": {"name": "small strains in a hybrid, starting from the crystal as relaxed in PBE0", "program": "dft", "run_in": "PBE0", "as_run": ["The DFT code strained the relaxed crystal in PBE0. Its stresses aren't corrected for its coarse k-mesh, since r²SCAN may not hold this insulator's state."], "in_general": "The crystal is strained slightly along each independent direction, in the hybrid that relaxed it and its own magnetic order. Each cell's atoms are relaxed on a coarse k-mesh, and r²SCAN's change of stress on a fine one corrects for that, except in a magnetic or correlated insulator, or where a strain nearly closes r²SCAN's gap. The moduli are Hill's means at 0 K. The DFT code relaxes the crystal and each strained cell's atoms, and gives the stresses. Our own scripts combine them and fit the constants."}, "notes": ["The DFT code strained the relaxed crystal in PBE0. Its stresses aren't corrected for its coarse k-mesh, since r²SCAN may not hold this insulator's state."], "structure": {"cell": {"a": 4.495}, "sites": [["Fe", "4a", 0.1114, 0.1114, 0.1114], ["Si", "4a", 0.4037, 0.4037, 0.4037]], "relaxed_in": "PBE0", "starting_structure": "a calculated one from the Materials Project"}, "values": {"bulk_modulus_in_GPa": 157, "shear_modulus_in_GPa": 127, "Young's_modulus_in_GPa": 301}, "notes_on_the_results": {"notes": ["Elastic constants in GPa (atoms relaxed under strains of about 1%, averaged over magnetic domains): C₁₁ = 309, C₁₂ = 81.1, C₄₄ = 137.", "A polycrystal, by Hill's mean: bulk modulus 157 GPa, shear modulus 127 GPa, Young's modulus 301 GPa, Poisson's ratio 0.18."]}, "run_times": {"this_calculation": ["PBE0 relaxation in a fixed cell for the elastic constants, 9 runs (16 atoms, 64 k-points, spin-polarised): from 13 min to 31 min (both of those: 5 steps) on 16 vCPUs, summing to 3.2 h."]}}